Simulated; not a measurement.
{"formula": "RhPdAs", "space_group": "P4/nmm", "property": "band gap", "method": {"name": "HSE06, without phonons or spin–orbit coupling", "program": "dft", "known_error": "In our tests HSE06 closed several narrow gaps, of up to 0.3 eV, and an optical one of 0.75 eV. A zero can also be false where the real crystal has a lower symmetry."}, "structure": {"origin_choice": 2, "cell": {"a": 3.888, "c": 6.169}, "sites": [["Rh", "2a", 0.75, 0.25, 0], ["Pd", "2c", 0.25, 0.25, 0.3715], ["As", "2c", 0.25, 0.25, 0.7598]], "relaxed_in": "r²SCAN", "starting_structure": "a calculated one from the Open Quantum Materials Database"}, "values": {"band_gap_eV": 0.0}, "ground_state": {"method": "r²SCAN", "program": "dft", "energy_above_hull_meV_per_atom": 0, "band_gap_eV": 0.0, "magnetic_order": "none"}, "run_times": {"this_property": ["HSE06 single point with band energies (6 atoms, 245 k-points, bands at 6 k-points): 43 s on 16 vCPUs (AMD EPYC)."]}}